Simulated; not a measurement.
{"formula": "Gd3Ag3GeSi2", "space_group": "P-62m", "property": "electric field gradients and quadrupole couplings", "method": {"name": "r²SCAN", "program": "dft", "known_error": "In our tests on 74 crystals, none a known magnet or with a U, 83 quadrupole couplings lay typically 10% from the measured ones, but small ones can be far off, and in four salts with nearly degenerate d orbitals Fe's Mössbauer splittings were mostly 1.6 to 3 times too large."}, "notes": ["The gradients are for atoms at rest. Vzz is the tensor's principal value of largest size. A coupling is the size of eQVzz/h, for the isotope's tabulated quadrupole moment Q (Stone, IAEA, INDC(NDS)-0833, 2021).", "Spin–orbit coupling is left out, which can move the gradients at and beside Gd. In our tests it moved some heavy elements' by next to nothing, and Bi's in Bi₂Se₃ by over half.", "The gradient at Gd is less sure than the known error says: in our tests on three metals, Gd's was 0.4 to 1.6 times the measured one.", "The remaining notes are on the crystal's structure and ground state.", "r²SCAN can choose the wrong magnetic order in a metal."], "caution": "Some of these results are doubtful; see the notes after them.", "structure": {"cell": {"a": 7.119, "c": 4.244}, "sites": [["Gd", "3f", 0.416, 0, 0], ["Ag", "3g", 0.7439, 0, 0.5], ["Ge", "1a", 0, 0, 0], ["Si", "2d", "1/3", "2/3", 0.5]], "relaxed_in": "r²SCAN", "starting_structure": "a calculated one from the Open Quantum Materials Database"}, "values": {"sites": {"Gd": {"Vzz_1e21_V_per_m2": 7.9, "asymmetry": 0.38, "Vzz_axis": "at right angles to c (towards a neighbouring Ge)", "isotope": "155Gd", "quadrupole_coupling_size_MHz": 243, "highest_NQR_line_MHz": 124}, "Ag": {"Vzz_1e21_V_per_m2": -2.97, "asymmetry": 0.37}, "Ge": {"Vzz_1e21_V_per_m2": 5.45, "asymmetry": 0.05, "isotope": "73Ge", "quadrupole_coupling_size_MHz": 25.8, "highest_NQR_line_MHz": 4.3}, "Si": {"Vzz_1e21_V_per_m2": -2.83, "asymmetry": 0.02}}}, "ground_state": {"method": "r²SCAN", "program": "dft", "energy_above_hull_meV_per_atom": 0, "magnetic_order": "antiferromagnetic", "kind_of_order_is_decided_in_this_method": false}, "notes_on_the_results": {"notes": ["At Ag, Ge and Si, a coarser mesh of k-points may change the gradient by up to a quarter, or by 0.04 × 10²¹ V/m² where it is small.", "The gradients are those of the magnetic state, whose order, uneven filling of the orbitals or slight distortion can give a site a gradient or an asymmetry that the structure's symmetry forbids. Where it makes a site's atoms differ, the largest is given. Vzz runs from +7.61 to +7.90 at Gd and from −2.83 to −2.66 at Si. An NQR line leaves out the hyperfine field of that order, which would split it.", "The remaining notes are on the crystal's structure and ground state.", "The magnetic order is undecided, since the lowest states are too close to rank with confidence."]}, "run_times": {"this_property": ["r²SCAN single point with electric field gradients, 2 runs (18 atoms, spin-polarised): 1.9 min (240 k-points) and 3.6 min (504 k-points) on 16 vCPUs (Intel Xeon)."]}}